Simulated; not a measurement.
{"formula": "Ag2In2SiSe6", "space_group": "Cc", "property": "surface energy and band edges", "of": {"face": "(0 0 1)", "terminations": ["AgSe0.5 (out of AgSe), with In at 0.12 Å beneath it as cut", "0.5 Se (out of AgSe), with Se at 1.90 Å, InSe at 2.23 Å, Se at 2.38 Å, Si at 2.91 Å, Ag at 3.94 Å, Se at 4.44 Å, Se at 5.15 Å, In at 5.80 Å, AgSe at 5.92 Å and Se at 7.86 Å beneath it as cut"]}, "method": {"name": "r²SCAN+rVV10 on a slab", "program": "dft"}, "notes": ["The cut shares one plane's atoms unevenly between the two sides, and a face that ends in a whole plane can have very different values.", "The slab's two sides differ, so its energy and stress are their means, and any pair of numbers is in the order of the terminations.", "The slab is bare and stoichiometric. A learned potential (PET-OMat) chose its cut.", "The remaining notes are on the crystal's structure and ground state.", "r²SCAN+rVV10 puts Cu's and Ag's filled d levels too high, so such a compound's gap is typically 0.6 to 1.1 eV too narrow, and can close."], "caution": "Some of these results are doubtful; see the notes after them.", "values": {"mean_surface_energy_J_per_m2": null, "ionisation_energy_eV": null, "electron_affinity_eV": null}, "structure": {"cell": {"a": 12.702, "b": 7.45, "c": 12.642, "beta": 109.45}, "sites": [["Ag", "4a", 0, 0.0918, 0], ["Ag", "4a", 0.2013, 0.2931, 0.6633], ["In", "4a", 0.0198, 0.4047, 0.3087], ["In", "4a", 0.3376, 0.0598, 0.0079], ["Si", "4a", 0.2723, 0.2356, 0.25], ["Se", "4a", 0.0107, 0.2617, 0.494], ["Se", "4a", 0.1962, 0.0058, 0.8043], ["Se", "4a", 0.1976, 0.2674, 0.0619], ["Se", "4a", 0.2285, 0.4796, 0.335], ["Se", "4a", 0.392, 0.2391, 0.6214], ["Se", "4a", 0.4598, 0.2466, 0.2946]], "relaxed_in": "r²SCAN+rVV10", "starting_structure": "a calculated one from the Materials Project", "slab": {"atoms": 88, "thickness_A": 23.8, "surface_cell": {"a": 7.36, "b": 12.85, "gamma": 90.8}}}, "ground_state": {"method": "r²SCAN+rVV10", "program": "dft", "energy_above_hull_meV_per_atom": 0, "magnetic_order": "none"}, "notes_on_the_results": {"notes": ["As cut, the slab has an electric field inside, from a polar cut or from charge that passes between its sides, and it wasn't relaxed. Another termination of this face needn't have one. Such a field tilts a slab's levels, and makes its energy depend on its thickness. So its figures are unreliable, and none is given as a value.", "The cut breaks 4.2 Ag–Se (2.64 to 2.75 Å) and 4.2 In–Se (2.61 to 2.63 Å) bonds per nm², besides 2.1 Ag–Se (3.43 Å) contacts, for the two new faces together."], "on_the_method": {"known_error": "None applies, since it gives no value."}}, "run_times": {"this_property": ["The learned potential PET-OMat, first guess at the structure, which DFT may not use (22 atoms): 9 s on 4 vCPUs (AMD EPYC).", "The learned potential PET-OMat, screening and relaxations of candidate slabs, 5 runs (at most 128 atoms): from 68 s (1 face) to 6.0 min (14 faces) on 16 vCPUs, summing to 13 min.", "r²SCAN+rVV10 single point, 35 runs: from 17 s (22 atoms, 48 k-points) to 15 min (132 atoms, 20 k-points, cell with vacuum) on 16 vCPUs, summing to 1.7 h.", "r²SCAN+rVV10 relaxation in a fixed cell, 3 runs (44 atoms, 6 k-points, cell with vacuum): from 65 s (7 steps) to 91 s (9 steps) on 16 vCPUs (AMD EPYC), summing to 3.7 min.", "r²SCAN+rVV10 single point with band energies, 2 runs (22 atoms, bands at 1 k-point): 14 s (32 k-points) and 14 s (30 k-points) on 16 vCPUs (AMD EPYC).", "HSE06 single point (22 atoms, 30 k-points): 42 s on 32 vCPUs (AMD EPYC).", "Together these used 33 vCPU-hours.", "These runs were for 9 cuts of its faces together."]}}